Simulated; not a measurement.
{"formula": "Mg3GaSn2", "space_group": "C2/c", "property": "plasma frequency and Fermi velocity", "method": {"name": "r²SCAN", "program": "The DFT code and BoltzTraP2 26.3.1", "known_error": "In our tests on 28 metals, its plasma frequencies missed the measured ones by 13% in the median and were mostly too high, most of all in the magnets Fe and FeSn, at 1.7 and 2.6 times the measured."}, "notes": ["BoltzTraP2 interpolated the bands from 4904 irreducible k-points. The sums over the Fermi surface are at 300 K, without spin–orbit coupling. The plasma frequency is Drude's, unscreened. All electrons are taken to have one mean free path λ, which isn't calculated. Correlations that make electrons heavier are left out.", "The remaining notes are on the crystal's structure and ground state.", "r²SCAN puts grey tin, the reference for Sn, about 0.1 eV per atom too far below white tin, the metal (against the real difference in Mehl et al., arXiv:2010.07168). So a metal's formation energy can be about 0.1 eV too high for each Sn atom, as our fit to measured intermetallics also finds, with a wide scatter. That changes its energy above the hull only where elemental Sn is a competing phase."], "values": {"plasma_frequency_eV": 6.4, "rms_fermi_velocity_1e5_m_per_s": 9.74, "resistivity_times_mean_free_path_1e-16_ohm_m2": 12.5, "lowest_plasma_frequency_eV": 5.51, "highest_plasma_frequency_eV": 7.64, "resistivity_times_mean_free_path_along_best_axis_1e-16_ohm_m2": 9.04, "resistivity_times_mean_free_path_along_worst_axis_1e-16_ohm_m2": 16.3}, "structure": {"cell": {"a": 15.316, "b": 6.082, "c": 5.711, "beta": 96.64}, "sites": [["Mg", "4e", 0, 0.1295, 0.25], ["Mg", "8f", 0.1629, 0.3766, 0.0868], ["Ga", "4e", 0, 0.6103, 0.25], ["Sn", "8f", 0.1606, 0.1307, 0.6083]], "relaxed_in": "r²SCAN", "starting_structure": "a calculated one from the Alexandria database"}, "ground_state": {"method": "r²SCAN", "program": "dft", "energy_above_hull_meV_per_atom": 137, "magnetic_order": "none"}, "notes_on_the_results": {"notes": ["The plasma frequency is 7.64 eV at 20° from c, 5.85 along b and 5.51 at 6° from [101], with a root mean square of 6.40. On their own k-mesh, these sums have 0.36 states per eV and atom at the Fermi level.", "The resistivity times λ is 9.04 × 10⁻¹⁶ Ω m² at 19° from c, 14.7 along b and 16.3 at 19° from the normal to the bc plane, with a harmonic mean of 12.5."]}, "run_times": {"this_property": ["r²SCAN single point with band energies, 11 runs (12 atoms, 192 k-points): from 11 s (bands at 94 k-points) to 76 s (bands at 1,690 k-points) on 16 vCPUs, summing to 6.9 min.", "BoltzTraP2, band interpolation and Boltzmann transport, 4 runs (12 atoms): from 8 s (7 bands, 94 irreducible k-points) to 25 s (8 bands, 1,690 irreducible k-points) on 4 vCPUs (AMD EPYC), summing to 52 s.", "BoltzTraP2, band interpolation and Boltzmann transport (12 atoms, 8 bands, 4,904 irreducible k-points): 60 s on 32 vCPUs (AMD EPYC).", "Together these used 2.4 vCPU-hours."]}}